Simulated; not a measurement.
{"formula": "Y4Sc2Zn3C3", "space_group": "C2/c", "property": "Bader charges", "method": {"name": "r²SCAN, with Bader's analysis of the density", "program": "our DFT code", "known_error": "In our tests on over 100 crystals, our DFT code's and VASP's mean charges of an element differed by 0.01 e in the median, and by about 0.3 e at most, in perchlorates, where our DFT code's match a calculation with all the electrons."}, "notes": ["A Bader charge is not an oxidation state: in a salt it's usually smaller, and in an alloy it also counts how the atoms share the space.", "Our own script averages the atoms' charges, and gives any maximum of the density on a bond between two like atoms of a non-metal or metalloid to those atoms.", "Electrons between the atoms, as in an electride, count as an atom's unless the density has a maximum there."], "values": {"mean_charges_e": {"Y": 1.68, "Sc": 1.61, "Zn": -1.03, "C": -2.27}, "mean_basin_volumes_Å3": {"Y": 16.8, "Sc": 11.0, "Zn": 28.3, "C": 19.3}}, "structure": {"cell": {"a": 10.582, "b": 6.11, "c": 14.763, "beta": 103.71}, "sites": [["Y", "8f", 0.1164, 0.0797, 0.1003], ["Y", "8f", 0.2154, 0.085, 0.3998], ["Sc", "8f", 0.062, 0.4136, 0.9281], ["Zn", "4e", 0, 0.3428, 0.25], ["Zn", "8f", 0.1206, 0.2947, 0.7501], ["C", "4c", 0.25, 0.25, 0], ["C", "8f", 0.0813, 0.2556, 0.4996]], "relaxed_in": "r²SCAN", "starting_structure": "a calculated one from the Open Quantum Materials Database"}, "ground_state": {"method": "r²SCAN", "program": "our DFT code", "energy_above_hull_meV_per_atom": 97, "magnetic_order": "none"}, "run_times": {"this_property": ["Our DFT code, r²SCAN single point with Bader charges (24 atoms, 192 k-points): 57 s on 16 vCPUs (Intel Xeon)."]}}